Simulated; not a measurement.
{"formula": "MgCoNi14", "space_group": "Amm2", "property": "electric field gradients and quadrupole couplings", "method": {"name": "r²SCAN", "program": "our DFT code", "known_error": "In our tests on 74 crystals, none a known magnet or with a U, 83 quadrupole couplings lay typically 10% from the measured ones, but small ones can be far off, and in four salts with nearly degenerate d orbitals Fe's Mössbauer splittings were mostly 1.6 to 3 times too large."}, "notes": ["The gradients are for atoms at rest. Vzz is the tensor's principal value of largest size. A coupling is the size of eQVzz/h, for the isotope's tabulated quadrupole moment Q (Stone, IAEA, INDC(NDS)-0833, 2021). A site's number counts its element's sites in the structure's order.", "The gradients are those of the magnetic state, whose order, uneven filling of the orbitals or slight distortion can give a site a gradient or an asymmetry that the structure's symmetry forbids. Where it makes a site's atoms differ, the largest is given. An NQR line leaves out the hyperfine field of that order, which would split it.", "The remaining notes are on the crystal's structure and ground state.", "r²SCAN puts the magnetic metals Cr, Fe and Co too low in energy beside many of their compounds, so one that has been made can seem unstable, most of all where that element is among its competing phases.", "r²SCAN can give a metal moments that are too large, or that the real one lacks, and can choose the wrong order."], "caution": "Some of these results are doubtful; see the notes after them.", "values": {"sites": {"Mg": {"Vzz_1e21_V_per_m2": 0.09, "asymmetry": 0.33, "isotope": "25Mg", "quadrupole_coupling_size_MHz": 0.454, "highest_NQR_line_MHz": 0.133}, "Co": {"Vzz_1e21_V_per_m2": -3.27, "asymmetry": 0.41, "Vzz_axis": "along b (towards a neighbouring Mg)", "isotope": "59Co", "quadrupole_coupling_size_MHz": 33.2, "highest_NQR_line_MHz": 6.99}, "Ni1": {"Vzz_1e21_V_per_m2": 1.57, "asymmetry": 0.1, "isotope": "61Ni", "quadrupole_coupling_size_MHz": 6.15, "highest_NQR_line_MHz": 3.08}, "Ni2": {"Vzz_1e21_V_per_m2": -0.52, "asymmetry": 0.35, "isotope": "61Ni", "quadrupole_coupling_size_MHz": 2.02, "highest_NQR_line_MHz": 1.03}, "Ni3": {"Vzz_1e21_V_per_m2": 0.91, "asymmetry": 0.16, "isotope": "61Ni", "quadrupole_coupling_size_MHz": 3.58, "highest_NQR_line_MHz": 1.8}, "Ni4": {"Vzz_1e21_V_per_m2": -1.15, "asymmetry": 0.89, "isotope": "61Ni", "quadrupole_coupling_size_MHz": 4.49, "highest_NQR_line_MHz": 2.52}, "Ni5": {"Vzz_1e21_V_per_m2": -0.93, "asymmetry": 0.05, "isotope": "61Ni", "quadrupole_coupling_size_MHz": 3.66, "highest_NQR_line_MHz": 1.83}, "Ni6": {"Vzz_1e21_V_per_m2": -0.71, "asymmetry": 0.61, "isotope": "61Ni", "quadrupole_coupling_size_MHz": 2.79, "highest_NQR_line_MHz": 1.48}, "Ni7": {"Vzz_1e21_V_per_m2": -0.85, "asymmetry": 0.63, "isotope": "61Ni", "quadrupole_coupling_size_MHz": 3.35, "highest_NQR_line_MHz": 1.78}}}, "structure": {"cell": {"a": 8.126, "b": 4.966, "c": 8.582}, "sites": [["Mg", "2a", 0, 0, 0], ["Co", "2a", 0, 0, 0.4999], ["Ni", "2b", 0.5, 0, 0.3316], ["Ni", "2b", 0.5, 0, 0.8304], ["Ni", "4c", 0.2461, 0, 0.6637], ["Ni", "4c", 0.255, 0, 0.1657], ["Ni", "4d", 0, 0.2495, 0.2506], ["Ni", "4e", 0.5, 0.2487, 0.5827], ["Ni", "8f", 0.2537, 0.2465, 0.4136]], "relaxed_in": "r²SCAN", "starting_structure": "a calculated one from the Alexandria database"}, "ground_state": {"method": "r²SCAN", "program": "our DFT code", "energy_above_hull_meV_per_atom": 68, "magnetic_order": "ferromagnetic"}, "notes_on_the_results": {"notes": ["By Löwdin's projections, Co's d orbitals hold 7.80 electrons, and dxy + dx²−y² − (dxz + dyz)/2 − dz² is −0.27, with z along the axis of Vzz. These counts move charge from anions to cations, so they compare only between sites with like neighbours, and to about 0.03 electron. A positive imbalance makes Vzz more positive, but uneven p orbitals, which aren't counted, often outweigh it.", "The gradient at Ni1, Ni2, Ni3, Ni4, Ni5, Ni6 and Ni7 is less sure than the known error says. In our repeats of gradients over 0.3 × 10²¹ V/m² that passed our other checks, our DFT code's and VASP's sizes differed by over a quarter at 17 of 48 sites of Ni and 12 of 44 of Ir, against 4% of all others.", "At Mg, Ni1, Ni2, Ni3, Ni4, Ni5, Ni6 and Ni7, a coarser mesh of k-points may change the gradient by up to a quarter, or by 0.04 × 10²¹ V/m² where it is small.", "Where the asymmetry is near 1, Vzz's sign and axis say little."]}, "run_times": {"this_property": ["Our DFT code, r²SCAN single point with electric field gradients, 2 runs (16 atoms, spin-polarised): 3.1 min (480 k-points) and 6.8 min (1,080 k-points) on 16 vCPUs (Intel Xeon).", "Our DFT code, r²SCAN single point (16 atoms, 1,200 k-points, spin-polarised): 6.9 min on 16 vCPUs (Intel Xeon).", "Together these used 4.5 vCPU-hours."]}}